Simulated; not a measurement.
{"formula": "HfMnSi", "space_group": "P-62m", "property": "optical response and colour of a metal", "method": {"name": "r²SCAN", "program": "dft", "known_error": "In our tests on 21 metals, its reflectance near 633 nm missed the measured one by 4 percentage points in the median, but by 19 to 28 in copper, TiN and AuAl₂, and in an earlier test by 38 in VN."}, "notes": ["The spectrum is that of independent particles, without local fields or spin–orbit coupling. The free electrons' damping isn't calculated, but taken as 0.1 eV. The transitions between bands are smeared by 0.1 eV, and their lifetimes, which would smooth peaks and dips, are left out.", "A reflectance is a flat surface's at normal incidence, and the colour is that of its mirror reflection in daylight. They and ε are means over polarisations. The film is free-standing and has that mean ε, and the sunlight is AM1.5G. The sphere is far smaller than the wavelength, and a value for a range is a mean over photon energy.", "These are the figures of the magnetic order that is given, and can change much with that order. The plasma energy and colour can be far off if the moments are false.", "The lowest plasmon is taken as the first energy at which ε₁ rises through zero with an ε₂ under 2, or under 5 if that zero is sharp. The strongest peak of energy loss can lie far higher. Over 8 eV ε₁ often grazes zero, so the plasmon can be many eV wide, and another zero could have counted. Its energy hasn't been tested against measurement.", "The remaining notes are on the crystal's structure and ground state.", "r²SCAN can give a metal moments that are too large, or that the real one lacks, and can choose the wrong order.", "r²SCAN's large moments on Mn made several metals' volumes over 5% too large in our tests."], "caution": "The crystal's structure or ground state is in some doubt; see the notes after the results.", "values": {"unscreened_plasma_energy_of_free_electrons_eV": 2.18, "least_unscreened_plasma_energy_over_polarisations_eV": 1.56, "polarisation_of_plasmon_and_onset": "along c", "lowest_plasmon_eV": 18.65, "interband_onset_eV": null, "reflectance_percent": {"450 nm": 43, "550 nm": 53, "633 nm": 53, "650 nm": 54}, "permittivity_at_633_nm": {"ε1": 3.4, "ε2": 22}, "interband_ε2": {"0.5 eV": 51, "0.75 eV": 36, "1 eV": 35, "1.25 eV": 26, "1.5 eV": 25, "2 eV": 22, "3 eV": 13, "5 eV": 8.6}, "colour_CIELAB": {"L*": 77, "a*": 0, "b*": 8, "C*": 8}, "sunlight_absorbed_by_an_opaque_piece_percent": 47, "daylight_through_a_10_nm_film_percent": 24, "width_of_hyperbolic_range_eV": 0.0, "absorption_of_a_small_sphere_in_water_um2_per_um3": {"400 to 700 nm": 15, "700 to 1350 nm": 4.5}, "mean_interband_ε2_from_800_to_2500_nm": 33}, "structure": {"cell": {"a": 6.609, "c": 3.738}, "sites": [["Hf", "3f", 0.414, 0, 0], ["Mn", "3g", 0.7566, 0, 0.5], ["Si", "1a", 0, 0, 0], ["Si", "2d", "1/3", "2/3", 0.5]], "relaxed_in": "r²SCAN", "starting_structure": "a calculated one from the Open Quantum Materials Database"}, "ground_state": {"method": "r²SCAN", "program": "dft", "energy_above_hull_meV_per_atom": 5, "magnetic_order": "ferromagnetic"}, "notes_on_the_results": {"notes": ["The free electrons' plasma energy is 2.18 eV (1.6 across c and 3.1 along c). The plasmon is given for light polarised along c, where the crystal conducts best. That polarisation's ε₁ first rises through zero at 0.79 eV, but with an ε₂ of 36 that is too damped to count as a plasmon. The lowest zero that is sharp, or has little loss, is the plasmon at 18.65 eV.", "For light polarised along c, the ε₂ of the transitions between bands is already over 1 at 0.3 eV, the lowest energy that is looked at, so no onset is given. A clear window, in which it stays under 1 just above the plasmon, is looked for only where the plasmon lies under 5 eV.", "The absorption of a small sphere of it in water has no strong, clear peak between 0.5 and 5 eV, but rises to 45 μm² per μm³ by 5 eV. The sphere's plasmon needs ε₁ near −3.5 and a small ε₂.", "From 3.37 eV to 4.43 eV, ε₁ is negative for one polarisation and positive for another, and that is the widest of several such stretches. But to count as hyperbolic it has to be larger in size than ε₂ in both, and no such range is 0.05 eV wide. Within that stretch it comes nearest at 3.52 eV, where ε is −1.1 + 13i across c and 4.5 + 10i along c.", "The remaining notes are on the crystal's structure and ground state.", "The crystal lies 5 meV per atom above another structure of this formula, one from the Materials Project in space group Pnma."]}, "run_times": {"this_property": ["r²SCAN single point with independent-particle optics (9 atoms, 832 k-points, 145 bands, k·p interpolation between the k-points, spin-polarised): 3.5 min on 4 vCPUs (AMD EPYC)."]}}